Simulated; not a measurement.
{"material": "P4₂/mnm MgF₂(100) on Im-3m Mo(110)", "what": "A dielectric film's permittivity, and the inverse capacitance of its ideal interface, calculated in r²SCAN+rVV10", "check_against_measurements": "The interface capacitance from this method failed its check against measurements, so it is only an ideal, abrupt interface's and shouldn't be taken for a real device's. On six measured capacitors it did worse than guessing, being about 60 m²/F too low for two of amorphous Al₂O₃, for which sapphire stood in, and from 7 too low to 9 too high for the others. The permittivities were far better than guessing, but also missed the bars that were set beforehand: the static one through a few crystals with soft modes, and the electronic one narrowly.", "cell": {"method": "Both lattices are from r²SCAN+rVV10 in VASP, and the electrode is strained to fit the film. This is the pair's smallest fit, whose faces needn't be those that would grow. The learned potential PET-MAD, with D3's dispersion, relaxed 32 placings and chose the endings and how the two lie. r²SCAN+rVV10 in our DFT code then relaxed the stack to 0.01 eV/Å, within any symmetry that it nearly had, and with the electrode's last 3 Å held where that potential left it. The DFT runs have no spin. It wasn't searched for unstable modes, and nothing tests whether the two would react.", "film": {"bulk_lattice_lengths_A": [4.586, 4.586, 3.027], "atoms": 30, "thickness_between_outer_atoms_A": 22.5, "plane_at_the_interface_before_relaxing": "1 F"}, "electrode": {"bulk_lattice_lengths_A": [3.149, 3.149, 3.149], "atoms": 10, "thickness_between_outer_atoms_A": 8.8, "plane_at_the_interface_before_relaxing": "2 Mo", "strain_in_the_plane": "+3.0% and −3.9%"}, "shortest_distance_across": "2.23 Å, from the electrode's Mo to the film's F"}, "definitions": "The permittivity is along the film's normal. For a film of thickness t, 1/C per area is t/(ε ε₀) plus this one interface's inverse capacitance, and a capacitor's other interface adds its own. t counts from where the film would begin if all its atoms had the density of its middle, and each Å by which that plane is moved into the film adds 11.29/ε m²/F. A negative value only means that the film acts thinner than t. The added oxide thickness is the same quantity in Å of SiO₂. The electrode's imperfect screening is included. A small part of that, the Fermi level's rise within its bands, was worked out from its levels outside the program. Here t counts from 1.77 Å above the electrode's highest atom. Our DFT code's own output counts t from the input's dielectric_boundary, midway between the two sides, and lacks that small part, so it prints another value.", "with_relaxed_ions": {"method": "r²SCAN+rVV10, on 9×6 k-points with 0.15 eV of Gaussian smearing. A charged sheet over the film draws in 3×10¹² electrons per cm², and the values come from a straight line through the potential's change in the film. The ions relax in its field, at 0 K, with the film free along its normal and in shear but clamped in its plane. Constant forces cancel those that the first relaxation left.", "program": "Our DFT code (PAW, 500 eV)", "known_error": "The permittivity was a median of 4% from measurements at room temperature, on 39 crystals, but four of the five measured above 30 came out 18 to 110% too high. The inverse capacitance failed its check, and in trials on about 40 stacks a thicker film, a tighter relaxation or an electrode's finer k-mesh moved it by up to 0.8 m²/F, but for one that then fell into another structure.", "errors_from_the_lines_bend_and_any_leak_alone": {"permittivity": 0.04, "inverse_capacitance_m2_per_F": 0.2}, "static_permittivity": 5.36, "inverse_interface_capacitance_m2_per_F": -2.0, "added_oxide_thickness_A": -0.7}, "with_frozen_ions": {"method": "r²SCAN+rVV10, on 9×6 k-points with 0.15 eV of Gaussian smearing. A charged sheet over the film draws in 3×10¹² electrons per cm², and the values come from a straight line through the potential's change in the film. The ions are frozen.", "program": "Our DFT code (PAW, 500 eV)", "known_error": "The permittivity was 5% too high on average, against 36 measured crystals. This inverse capacitance wasn't compared with measurements. A k-mesh twice as fine moved it by up to 0.3 m²/F on ten electrodes. VASP repeated it within 0.5 on five of the six stacks that had a value in both codes.", "errors_from_the_lines_bend_and_any_leak_alone": {"permittivity": 0.0005, "inverse_capacitance_m2_per_F": 0.02}, "electronic_permittivity": 1.96, "inverse_interface_capacitance_m2_per_F": 0.5, "added_oxide_thickness_A": 0.2}, "bulk_crystal": {"method": "The dielectric response of the film's bulk crystal in r²SCAN+rVV10, along the film's normal, at 0 K and in a fixed cell", "program": "our DFT code", "known_error": "Against measurements, the electronic value was 5% too high on average (41 crystals). The static one was a median of 5% off (43), but up to 60% too high where a mode is soft, and over three times too high in rutile.", "pressure_at_this_lattice_GPa": 1.2, "static_permittivity": 5.29, "electronic_permittivity": 1.96}, "structure": {"about": "As relaxed above. The first 30 atoms are the film's.", "cell_in_the_plane_A": [[3.027, 0.0], [0.0, 4.586]], "symbols": "F Mg F F Mg F F Mg F F Mg F F Mg F F Mg F F Mg F F Mg F F Mg F F Mg F Mo Mo Mo Mo Mo Mo Mo Mo Mo Mo", "positions_A": "3.03 1.97 39.50; 1.51 2.59 38.55; 3.03 3.68 37.72; 1.51 1.32 37.08; 3.03 0.36 36.23; 1.51 4.01 35.35; 0.00 1.72 34.79; 1.51 2.65 33.91; 0.00 3.58 33.02; 1.51 1.28 32.49; 0.00 0.36 31.60; 1.51 4.02 30.70; 0.00 1.73 30.18; 1.51 2.65 29.29; 0.00 3.57 28.39; 1.51 1.28 27.87; 0.00 0.36 26.97; 1.51 4.02 26.08; 0.00 1.73 25.55; 1.51 2.65 24.66; 0.00 3.58 23.78; 1.51 1.29 23.23; 0.00 0.35 22.35; 1.51 3.99 21.49; 0.00 1.69 20.89; 1.51 2.66 20.03; 0.00 3.64 19.22; 1.51 1.36 18.52; 3.03 4.92 17.72; 1.51 3.90 17.00; 1.51 4.29 6.00; 3.03 4.29 8.12; 1.51 4.29 10.36; 0.00 4.29 12.57; 1.51 4.29 14.81; 3.03 1.99 6.00; 1.51 1.99 8.12; 3.03 2.00 10.35; 1.51 2.00 12.59; 0.00 1.97 14.67"}, "run_times": ["structure search with the learned potential PET-MAD and D3 (40 atoms): 103 s on 16 vCPUs (AMD EPYC).", "r²SCAN+rVV10 relaxation of the stack in our DFT code (40 atoms): 100 s on 16 vCPUs (AMD EPYC).", "r²SCAN+rVV10 gating of the stack with frozen ions in our DFT code (40 atoms): 112 s on 16 vCPUs (AMD EPYC).", "r²SCAN+rVV10 gating of the stack with relaxed ions in our DFT code (40 atoms): 455 s on 16 vCPUs (AMD EPYC).", "r²SCAN+rVV10 dielectric response of the bulk crystal in our DFT code (6 atoms): 23 s on 16 vCPUs (AMD EPYC)."]}